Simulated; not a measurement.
{"formula": "CrMn2AlC", "space_group": "P4/mmm", "property": "plasma frequency and Fermi velocity", "method": {"name": "r²SCAN", "program": "The DFT code and BoltzTraP2 26.3.1", "known_error": "In our tests on 28 metals, its plasma frequencies missed the measured ones by 13% in the median and were mostly too high, most of all in the magnets Fe and FeSn, at 1.7 and 2.6 times the measured."}, "notes": ["BoltzTraP2 interpolated the bands from 280 irreducible k-points. The sums over the Fermi surface are at 300 K, without spin–orbit coupling, averaged over magnetic domains. The plasma frequency is Drude's, unscreened. All electrons are taken to have one mean free path λ, which isn't calculated. Correlations that make electrons heavier are left out.", "These are the figures of the magnetic order that is given, and can change much with that order.", "The remaining notes are on the crystal's structure and ground state.", "r²SCAN puts the magnetic metals Cr, Fe and Co too low in energy beside many of their compounds, so one that has been made can seem unstable, most of all where that element is among its competing phases.", "r²SCAN can give a metal moments that are too large, or that the real one lacks, and can choose the wrong order."], "caution": "The crystal's structure or ground state is in some doubt; see the notes after the results.", "structure": {"cell": {"a": 3.95, "c": 3.868}, "sites": [["Cr", "1a", 0, 0, 0], ["Mn", "2e", 0, 0.5, 0.5], ["Al", "1c", 0.5, 0.5, 0], ["C", "1b", 0, 0, 0.5]], "relaxed_in": "r²SCAN", "starting_structure": "a calculated one from the Alexandria database"}, "values": {"plasma_frequency_eV": 2.64, "rms_fermi_velocity_1e5_m_per_s": 2.79, "resistivity_times_mean_free_path_1e-16_ohm_m2": 21.0, "lowest_plasma_frequency_eV": 2.57, "highest_plasma_frequency_eV": 2.78, "resistivity_times_mean_free_path_along_best_axis_1e-16_ohm_m2": 18.1, "resistivity_times_mean_free_path_along_worst_axis_1e-16_ohm_m2": 22.8}, "ground_state": {"method": "r²SCAN", "program": "dft", "energy_above_hull_meV_per_atom": 13, "magnetic_order": "antiferromagnetic"}, "notes_on_the_results": {"notes": ["The plasma frequency is 2.57 eV in the ab plane and 2.78 along c, with a root mean square of 2.64. On their own k-mesh, these sums have 0.41 states per eV and atom at the Fermi level.", "The resistivity times λ is 22.8 × 10⁻¹⁶ Ω m² in the ab plane and 18.1 along c, with a harmonic mean of 21.0.", "The remaining notes are on the crystal's structure and ground state.", "In its magnetic order, a distortion strains the crystal by up to 1.3%, which is averaged out in the structure that is given."]}, "run_times": {"this_property": ["r²SCAN single point with band energies, 3 runs (10 atoms, 10×10×10 k-mesh, spin-polarised): from 18 s (bands at 102 k-points) to 29 s (bands at 320 k-points) on 16 vCPUs (AMD EPYC), summing to 71 s.", "BoltzTraP2, band interpolation and Boltzmann transport, 2 runs (10 atoms, 12 bands): 4 s (102 irreducible k-points) and 5 s (280 irreducible k-points) on 4 vCPUs (AMD EPYC).", "Together these used 20 vCPU-minutes."]}}